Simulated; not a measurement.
{"formula": "CoNi5Pt2", "space_group": "C2/m", "property": "electric field gradients and quadrupole couplings", "method": {"name": "r²SCAN", "program": "our DFT code", "known_error": "These runs use our DFT code's usual PAW data, as the ground state did."}, "notes": ["The gradients are for atoms at rest. Vzz is the tensor's principal value of largest size. A coupling is the size of eQVzz/h, for the isotope's tabulated quadrupole moment Q (Stone, IAEA, INDC(NDS)-0833, 2021). A site's number counts its element's sites in the structure's order.", "Spin–orbit coupling is left out, which can move the gradients at and beside Pt. In our tests it moved some heavy elements' by next to nothing, and Bi's in Bi₂Se₃ by over half.", "The gradients are those of the magnetic state, whose order, uneven filling of the orbitals or slight distortion can give a site a gradient or an asymmetry that the structure's symmetry forbids. Where it makes a site's atoms differ, the largest is given. An NQR line leaves out the hyperfine field of that order, which would split it.", "The remaining notes are on the crystal's structure and ground state.", "r²SCAN puts the magnetic metals Cr, Fe and Co too low in energy beside many of their compounds, so one that has been made can seem unstable, most of all where that element is among its competing phases.", "r²SCAN can give a metal moments that are too large, or that the real one lacks, and can choose the wrong order."], "caution": "Some of these results are doubtful; see the notes after them.", "structure": {"cell": {"a": 8.129, "b": 3.602, "c": 13.137, "beta": 97.17}, "sites": [["Co", "4i", 0.0912, 0, 0.2182], ["Ni", "4i", 0.0299, 0, 0.4086], ["Ni", "4i", 0.1517, 0, 0.0311], ["Ni", "4i", 0.3504, 0, 0.4702], ["Ni", "4i", 0.4097, 0, 0.2811], ["Ni", "4i", 0.4703, 0, 0.089], ["Pt", "4i", 0.2173, 0, 0.8471], ["Pt", "4i", 0.2826, 0, 0.6519]], "relaxed_in": "r²SCAN", "starting_structure": "a calculated one from the Alexandria database"}, "values": {"sites": {"Co": {"Vzz_1e21_V_per_m2": 0.67, "asymmetry": 0.22, "isotope": "59Co", "quadrupole_coupling_size_MHz": 6.82, "highest_NQR_line_MHz": 1.45}, "Ni1": {"Vzz_1e21_V_per_m2": 1.07, "asymmetry": 0.57, "isotope": "61Ni", "quadrupole_coupling_size_MHz": 4.18, "highest_NQR_line_MHz": 2.2}, "Ni2": {"Vzz_1e21_V_per_m2": -0.6, "asymmetry": 0.14, "isotope": "61Ni", "quadrupole_coupling_size_MHz": 2.35, "highest_NQR_line_MHz": 1.18}, "Ni3": {"Vzz_1e21_V_per_m2": 1.42, "asymmetry": 0.76, "isotope": "61Ni", "quadrupole_coupling_size_MHz": 5.56, "highest_NQR_line_MHz": 3.03}, "Ni4": {"Vzz_1e21_V_per_m2": -2.09, "asymmetry": 0.48, "isotope": "61Ni", "quadrupole_coupling_size_MHz": 8.18, "highest_NQR_line_MHz": 4.24}, "Ni5": {"Vzz_1e21_V_per_m2": 2.24, "asymmetry": 0.49, "isotope": "61Ni", "quadrupole_coupling_size_MHz": 8.77, "highest_NQR_line_MHz": 4.56}, "Pt1": {"Vzz_1e21_V_per_m2": 4.39, "asymmetry": 0.43, "Vzz_axis": "along b"}, "Pt2": {"Vzz_1e21_V_per_m2": 3.99, "asymmetry": 0.75, "Vzz_axis": "along b"}}}, "ground_state": {"method": "r²SCAN", "program": "our DFT code", "energy_above_hull_meV_per_atom": 25, "magnetic_order": "ferromagnetic"}, "notes_on_the_results": {"notes": ["By Löwdin's projections in our DFT code, Pt1's d orbitals hold 9.05 electrons, and dxy + dx²−y² − (dxz + dyz)/2 − dz² is −0.01, with z along the axis of Vzz; Pt2's d orbitals hold 9.05 electrons, and dxy + dx²−y² − (dxz + dyz)/2 − dz² is −0.03, with z along the axis of Vzz. These counts move charge from anions to cations, so they compare only between sites with like neighbours, and to about 0.03 electron. A positive imbalance makes Vzz more positive, but uneven p orbitals, which aren't counted, often outweigh it.", "The gradient at Pt1 and Pt2 is what is left of large parts that cancel.", "The gradient at Ni1, Ni2, Ni3, Ni4 and Ni5 is less sure than the known error says. In our repeats of gradients over 0.3 × 10²¹ V/m² that passed our other checks, our DFT code's and VASP's sizes differed by over a quarter at 17 of 48 sites of Ni, against 4% of the sites of most other elements.", "At Co, Ni1, Ni2, Ni3, Ni4 and Ni5, a coarser mesh of k-points may change the gradient by up to a quarter, or by 0.04 × 10²¹ V/m² where it is small.", "We haven't compared a gradient at Pt1 and Pt2 with measurement, so the known error doesn't cover it."]}, "run_times": {"this_property": ["Our DFT code, r²SCAN single point with electric field gradients (16 atoms, 1,152 k-points, spin-polarised): 7.3 min on 16 vCPUs (Intel Xeon).", "Our DFT code, r²SCAN single point with electric field gradients on a coarser k-mesh as a check (16 atoms, 480 k-points, spin-polarised): 85 s on 16 vCPUs (Intel Xeon).", "Our DFT code, r²SCAN single point (16 atoms, 480 k-points, spin-polarised): 3.2 min on 16 vCPUs (Intel Xeon).", "Together these used 3.2 vCPU-hours."]}}